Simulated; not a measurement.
{"formula": "Na2Fe2OSe2", "space_group": "I4/mmm", "property": "effective masses", "method": {"name": "r²SCAN without spin–orbit coupling or phonons, as the bare bands' conductivity masses, averaged over each edge's carriers at 300 K", "program": "The DFT code and BoltzTraP2 26.3.1", "known_error": "We have no test on magnets or on bands as narrow as its electrons' and holes', whose masses depend strongly on the functional, and whose real carriers often hop as small polarons."}, "notes": ["A carrier's mass is the harmonic mean over directions.", "The distance to the next band is the least at one k-point, among the states within 0.1 eV of the edge.", "The masses are averaged over magnetic domains.", "The moments are held in their order, which a real crystal may have lost at 300 K. Another order, even of nearly the same energy, can halve or double a heavy mass.", "Values are capped at 50 mₑ. A heavier mass is only rough, and the interpolation's noise can make it far too light.", "The magnetic cell is 4 times as large as the crystal's primitive cell. That folds the bands, so the next band can be the same one, brought from another wavevector.", "The remaining notes are on the crystal's structure and ground state.", "r²SCAN can choose the wrong magnetic order, or give one to a crystal that really has none.", "r²SCAN puts the magnetic metals Cr, Fe and Co too low in energy beside many of their compounds, so this crystal's energy above the hull may be too high."], "caution": "Some of these results are doubtful; see the notes after them.", "values": {"electron_mass_mₑ": 4.6, "electron_masses_by_direction_mₑ": {"in the ab plane": 3.6, "along c": 11}, "electron_density_of_states_mass_mₑ": 3.3, "effective_density_of_conduction_states_at_300_K_per_cm3": 1.5e+20, "distance_to_the_next_conduction_band_of_its_spin_eV": 0.5, "hole_mass_mₑ": 5.5, "hole_masses_by_direction_mₑ": {"in the ab plane": 3.7, "along c": "over 50"}, "hole_density_of_states_mass_mₑ": 7.4, "effective_density_of_valence_states_at_300_K_per_cm3": 5.1e+20, "distance_to_the_next_valence_band_of_its_spin_eV": 0.16}, "structure": {"cell": {"a": 4.082, "c": 14.649}, "sites": [["Na", "4e", 0, 0, 0.1717], ["Fe", "4c", 0, 0.5, 0], ["O", "2a", 0, 0, 0], ["Se", "4e", 0, 0, 0.376]], "relaxed_in": "r²SCAN", "starting_structure": "a calculated one from the Open Quantum Materials Database"}, "ground_state": {"method": "r²SCAN", "program": "dft", "energy_above_hull_meV_per_atom": 59, "magnetic_order": "antiferromagnetic"}, "notes_on_the_results": {"notes": ["Holes: 3.68 mₑ in the ab plane and 780 along c, with a harmonic mean of 5.51. Their density-of-states mass, with all bands and valleys, is 7.42 mₑ. At the edge's own wavevector, the next band of its spin lies 0.24 eV lower. Among the states within 0.1 eV of the edge, that vertical distance falls to about 0.16 eV.", "HSE06 puts a band edge in another valley, so the masses may differ from these.", "The gap of these bands, 0.56 eV, is well under HSE06's, 2.61, but HSE06 can overstate the gaps of such compounds, so either may be the nearer.", "The real crystal may be a metal, without these band edges.", "The remaining notes are on the crystal's structure and ground state.", "Without a U, the gap in r²SCAN of a compound with moments on an open d shell can be several times too narrow."]}, "run_times": {"this_property": ["r²SCAN single point with band energies, 5 runs (28 atoms, 128 k-points, spin-polarised): from 45 s (bands at 1 k-point) to 4.0 min (bands at 260 k-points) on 16 vCPUs (AMD EPYC), summing to 12 min.", "BoltzTraP2, band interpolation and Boltzmann transport (28 atoms, 10 bands, 271 irreducible k-points): 5 s on 4 vCPUs (Intel Xeon).", "Together these used 3.3 vCPU-hours."]}}